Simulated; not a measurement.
{"formula": "RbPb2Br5", "space_group": "I4/mcm", "property": "relaxed structure and ground state", "method": {"name": "HSEsol", "program": "dft", "in_general": "The crystal is relaxed with density functional theory in a plane-wave PAW code, using HSEsol, a hybrid of PBEsol with a quarter of exact exchange at short range, with spin. DFT starts from a learned potential's guess (PET-MAD or PET-OMat) where that lies near the starting structure, and from the starting structure too where the guess goes far. A few collinear magnetic orders are tried wherever a moment survives, and the relaxation keeps the starting symmetry unless such an order lowers it. All this is at 0 K, for perfectly ordered crystals, without zero-point energy, spin–orbit coupling, a Hubbard U or long-range dispersion forces. Here r²SCAN relaxes each crystal first and searches its magnetic orders. HSEsol then relaxes it again on a coarser k-mesh, and its energy is corrected to the usual mesh by the change that r²SCAN shows between the two. In HSE06, where we tested it, that leaves an error of about 2 meV per atom in an insulator, and up to 20 in a metal. Where both functionals give a crystal no moments and a gap of over 0.15 eV, and r²SCAN shows that the coarser mesh displaces its structure, that is corrected in the same way.", "caveats": ["Spin–orbit coupling, which is left out, may narrow this gap. In our tests on 186 insulators with lead, pooled over methods from PBE and r²SCAN to hybrids and G₀W₀, it took 0.3 eV off the gap in the median, and up to 1.4.", "HSEsol keeps HSE06's screening length, which HSE06's authors chose partly by its agreement with 13 solids' measured band gaps, and this crystal may have been among them."]}, "structure": {"cell": {"a": 8.338, "c": 14.723}, "sites": [["Rb", "4a", 0, 0, 0.25], ["Pb", "8h", 0.1643, 0.6643, 0], ["Br", "4c", 0, 0, 0], ["Br", "16l", 0.1554, 0.6554, 0.3671]], "relaxed_in": "HSEsol", "starting_structure": "a measured one from the Crystallography Open Database", "before_relaxation": {"space_group": "I4/mcm", "cell": {"a": 8.41, "c": 14.5}, "sites": [["Rb", "4a", 0, 0, 0.25], ["Pb", "8h", 0.158, 0.658, 0], ["Br", "4c", 0, 0, 0], ["Br", "16l", 0.163, 0.663, 0.365]]}}, "values": {"volume_Å3_per_atom": 31.99, "density_g_per_cm3": 5.84, "formation_energy_eV_per_atom": -1.239, "band_gap_eV": 3.76, "least_direct_gap_eV": 3.98, "magnetic_order": "none"}, "measured": ["Measured at an unlisted temperature: a = 8.410 Å and c = 14.500 Å (Journal of the Chemical Society, page 119, 1937; COD 1010211). Cells that old were often given in kX units, and so may be 0.2% too short. The relaxed volume is 0.2% smaller. In the measured cell, the relaxed fractional coordinates put every atom within 0.10 Å of its measured place."], "notes_on_the_results": {"notes": ["Relaxed RbPb₂Br₅: space group I4/mcm, 16 atoms in the primitive cell, 31.99 Å³ per atom, 5.84 g/cm³", "Neighbours: Rb has 10 Br (8 at 3.59 and 2 at 3.68 Å). Pb has 8 Br (2 at 2.89, 2 at 3.12 and 4 at 3.31 Å). Br1 has 4 Pb at 3.12 Å and 2 Rb at 3.68 Å. Br2 has 3 Pb (1 at 2.89 and 2 at 3.31 Å) and 2 Rb at 3.59 Å. The shortest Pb–Pb distance is 3.87 Å.", "Formation energy: −1.239 eV per atom, from bcc Rb (space group Im-3m), fcc Pb (space group Fm-3m) and solid Br₂ (space group Cmce).", "Magnetism: no moments.", "r²SCAN had relaxed the crystal to 33.36 Å³ per atom.", "Band gap (HSEsol): 3.76 eV, indirect, from a point near k = (0.55, 0, 0.04) to the zone-boundary point k = (0, 0, 1). The least direct gap is 3.98 eV, at the zone-boundary point k = (0, 0, 1). Spin–orbit coupling, which is left out, may narrow this gap. In our tests on 186 insulators with lead, pooled over methods from PBE and r²SCAN to hybrids and G₀W₀, it took 0.3 eV off the gap in the median, and up to 1.4. On this structure r²SCAN's gap is 3.41 eV, and its least direct gap is 3.62 eV. Here k is in the reciprocal axes of the conventional cell."]}, "run_times": {"this_calculation": ["r²SCAN single point, 4 runs (16 atoms): from 10 s (2×2×2 k-mesh) to 19 s (16 k-points, spin-polarised) on 4 vCPUs (Intel Xeon), summing to 63 s.", "r²SCAN relaxation (16 atoms, 16 k-points, 5 steps): 23 s on 4 vCPUs (Intel Xeon).", "HSEsol relaxation (16 atoms, 2×2×2 k-mesh, 6 steps): 2.6 min on 16 vCPUs (Intel Xeon).", "r²SCAN single point with band energies, 2 runs (16 atoms, 16 k-points): 7 s (bands at 38 k-points) and 8 s (bands at 31 k-points) on 16 vCPUs (Intel Xeon).", "r²SCAN single point with band energies (16 atoms, 16 k-points, bands at 26 k-points): 16 s on 4 vCPUs (Intel Xeon).", "HSEsol single point with band energies (16 atoms, 16 k-points, bands at 1 k-point): 46 s on 16 vCPUs (AMD EPYC).", "Together these used 65 vCPU-minutes."]}}